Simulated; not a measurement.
{"title": "A matched pair for the selective deposition of Ru: Ru(tmm)(CO)₃, with EtSH as the inhibitor, on TiN(100) and on Si₃N₄", "precursor": "Ru(tmm)(CO)₃ [tricarbonyl(trimethylenemethane)ruthenium]", "inhibitor": "EtSH [ethanethiol]", "co-reactant": "H₂ [hydrogen]", "series": ["Selective deposition: Ru(tmm)(CO)₃ [tricarbonyl(trimethylenemethane)ruthenium], after each inhibitor, on two surfaces. The first is bare TiN(100), and the second is amorphous Si₃N₄ with 4.3 NH₂ and 4.3 NH per nm²"], "method": "Plane-wave PAW DFT, on periodic slabs. Learned potentials quenched any glass and proposed the poses and paths, and r²SCAN+rVV10 refined the lowest, so it gives the structures, bond lengths and charges. The other functionals' energies are single points on those structures, with hybrids only where the slab has a gap. A lower pose or path may exist, and only a few sorts of first reaction were searched. On a layer those were up to three sorts at what is left of the surface, and one attack on the inhibitor.", "known_errors": "Such calculations failed our test of whether they predict a measured selectivity. A kinetic rule, which we fixed beforehand, turned their energies into a call of growth on one surface, on the other, or with no selectivity. It was right for 22 of 50 published cases (44%), where always saying “no selectivity” is right for 25. Of the 25 selective cases it got 6 and had 3 backwards, and it called 9 of the other 25 selective. Where all the functionals agreed it was right for 19 of 38. On 24 further cases it got 11, as does that same guess. This tests the slabs, the energies and that rule together, and says nothing of any one energy's accuracy. The simpler comparisons of rates that are given here weren't tested themselves, and neither they nor the methods' agreement should be read as a forecast of whether or where a film grows. Each surface is one small, ideal patch, which is taken to stay as it is. A rate is that of the most reactive site that was found, however scarce, so a face with few such sites can seem as reactive as one with many. Steps, grain boundaries, dirt, later reactions, the precursor's decomposition in the gas and the growth of nuclei are left out, so a ratio of first steps' rates isn't a film's selectivity. This method's transition states missed our check against measurements: r²SCAN+rVV10 put 18 of 19, mostly of small molecules on silicon and metals, lower against the gas than experiments do, and was off by 0.38 eV on average (76% of their mean size, or 3.7 decades in a rate at 250 °C), and rev-vdW-DF2 by 0.30 eV (59%). A second check judged r²SCAN+rVV10's mean errors by pass marks that we fixed beforehand. Its measurements are mostly of small molecules, and its desorptions mostly of weakly bound ones, near 200 K. The 55 free-energy barriers to desorption from metals were 22% off, mostly too high, which passes, but is no better than guessing one value for all (rev-vdW-DF2 was 30% off, mostly too low, and misses). Without Au and Ag r²SCAN+rVV10's error is 32%, which would miss. The 31 on bare oxides and graphite were 18% off, which passes (rev-vdW-DF2 was 29% off, and misses). The 20 prefactors of desorption were 1.5 decades off, mostly too high, which only just passes, but is no better than guessing one value for all. The 16 free-energy barriers to a first reaction on metals were 26% off, mostly too low, which misses (rev-vdW-DF2 was 26% off, mostly too low, and misses). The 14 free-energy barriers to a layer's decomposition on metals were 51% off, mostly too high, which misses, and is no better than guessing one value for all (rev-vdW-DF2 was 50% off, and misses). The worst was four times too high, in a perfect layer that left its fragments no free site, and 3 more layers gave no value. The 10 chances that a precursor reacts at a collision were 4.2 decades off, too high in 8, which misses, and is no better than guessing one value for all (rev-vdW-DF2 was 4.0 decades off, too high in 8, and misses). About half of those references are our estimates from the dose that saturates a face, whereas the calculation is for its best site. The 12 chances that H₂ or CH₄ reacts at a collision with a metal were 1.6 decades off, too high in 12, which passes (rev-vdW-DF2 was 1.0 decades off, too high in 10, and passes). The 43 full layers' densities were 27% off, which misses. On metals the outcome was right for 42 of 43 molecules that react on heating, and 18 of 27 that leave whole, which misses. Another 5 of its slowest cases hadn't ended. No rate was checked for a precursor of Mo, Ru or Hf, on a native oxide, or for any precursor on a layer. The Si₃N₄ slab isn't in its lowest form. The values here count from the slab as it was prepared, unless they say otherwise.", "definitions": "Energies are electronic ones, in eV, with no zero-point term. A binding energy, a top and a reaction energy count from the surface and the molecule apart, and are negative where they lie lower. A reaction's top is its highest saddle, or what stands in for one, and its products may lie higher still. Its barrier is that top above the whole molecule's bound state, as it's given. No barrier was searched between that state and the gas or a path's start, so the desorption barrier is taken as the binding's size. A reaction's values are those of the site where its path was followed, and its product may lie lower at another. A table of the fastest reaction's rates takes each method's own fastest at each temperature. But on a layer each reaction's way in from the gas was followed too, and gives the top where it's the harder step. A layer's loss counts from the intact layer, with any co-reactant apart. It's that of one of the better-held molecules, so a weaker one may go sooner, and the last ones later. A method that has no value for it is given r²SCAN+rVV10's in the fates. Those and the uptakes are a freshly dosed layer's, before any co-reactant. A star marks what is bound to the surface, and ·H a molecule or ligand that has taken up a hydrogen.", "rates": {"about": "Rates are by transition-state theory, from each named method's energies on r²SCAN+rVV10's structures, with a value for each temperature. The spread is the range of the methods' logarithms. rev-vdW-DF2 and optB88-vdW are close kin, so their agreement shows little. Gases are ideal, with their translation, rigid rotation, symmetry number and spin. Calculated vibrations are r²SCAN+rVV10's harmonic ones, of the whole molecule and of the surface's light atoms that it engages. A small imaginary one counts as real, and any under 50 cm⁻¹ is raised to that. Estimated vibrations come from a rule of ours, which turns a gas's rigid motions into soft vibrations and is fitted to calculated ones, so their prefactors are only typical ones. On 919 calculated states, most of them outside that fit, it misses the free energy's thermal part by 12% on average (about 13-fold in a rate at 280 °C), and by far more with bulky ligands, so it's shifted to match a like calculated state where there is one. For a bulky precursor that is bonded or reacting on an insulator's layer, that shift instead comes from fits of ours to how tightly its structure is held, made on about 4,000 calculated states. With each face left out in turn, they miss those states' thermal part by 5% on average (about threefold in a rate at 250 °C). They're less sure in the most crowded states, and at a top that is no saddle. On a conductor's layer the same fits are used, and are less sure, since they were made on insulators. They're corrected there by half of their mean miss on the clean face, for that precursor or else for others. Every site is taken to cover 0.2 nm², to match the calculated one, to ignore its neighbours and to trap each molecule that strikes it while it's empty. Desorption follows from that by detailed balance. “At once” marks a constant over kT/h, about 10¹³ s⁻¹, where this theory fails and no spread is given. A reaction's rate is how fast an unreacted site is converted for good, if that were its only reaction. A product can fall back until its by-product leaves, or until a further step uses it up, which is assumed to take a second. Only the time that a site spends unreacted is counted, so a rate can exceed that step's. A layer's group that leaves as a molecule counts as lost only once it's in the gas. An H atom that splits off an arriving molecule on a metal is assumed not to return. The rate includes the wait for a molecule, so it can't exceed the collisions, and methods that all reach that limit may still differ on the barrier. Tunnelling, other conformers and a weakly bound molecule's free gliding are left out, so the spread isn't the whole error. These are single steps on an ideal face, and not rates of growth.", "celsius": [150, 250, 350], "pressures_Pa": {"precursor": 10, "inhibitor": 100, "co-reactant": 100}}, "surfaces": {"TiN(100)": {"is": "bare TiN(100)", "work_function_eV": {"r²SCAN+rVV10": 2.79}}, "Si₃N₄": {"is": "amorphous Si₃N₄ with 4.3 NH₂ and 4.3 NH per nm²", "note": "This is one patch of 1.2 nm² of one glass, whose sites differ from each other and from other patches'. Its top has tetrahedra that share an edge, which may be unusually reactive.", "slab's_band_edges_from_the_vacuum_eV": {"r²SCAN+rVV10": {"highest_filled": -4.53, "lowest_empty": -0.76}, "HSE06-D3(BJ)": {"highest_filled": -5.15, "lowest_empty": -0.75}}}}, "precursor_on_the_clean_surfaces": {"TiN(100)": {"cell": "1.16 nm², 104 atoms before the gas, 3×3 k-points and 540 eV", "whole_molecule": {"held_by": "2 bonds between its C and the face's Ti and 3 bonds between its O and the face's Ti", "shortest_distances_Å": {"its C to the face's Ti": 2.13, "its O to the face's Ti": 2.13}, "its_most_stretched_bond": "C–O, by 8%", "bader_charge_of_the_bound_molecule_e": -1.15, "binding_energy_eV": {"r²SCAN+rVV10": -1.53, "rev-vdW-DF2": -1.04, "optB88-vdW": -1.26, "spread": "0.49 eV (32%)"}, "vibrations": "calculated", "desorption": {"log10_prefactor_per_second_at_250_C": 19.3, "log10_rate_constant_per_second": {"r²SCAN+rVV10": [1.7, 5.1, 7.4], "rev-vdW-DF2": [7.6, 9.9, 11.4], "optB88-vdW": [5.0, 7.8, 9.6], "spread": [5.9, 4.8, 4.0]}}}, "fastest_reaction_by_r²SCAN+rVV10_at_250_C": {"equation": "Ru(tmm)(CO)₃ → Ru(tmm)(CO)₂* + CO*", "doubts": ["Some of these results are doubtful; see the notes after them."], "sort": "scission of its Ru–CO bond", "lengths_at_its_top_Å": {"Ru–C, parting": 2.74}, "bader_charge_of_the_gas's_atoms_at_its_end_e": -1.15, "barrier_eV": {"r²SCAN+rVV10": 0.76, "rev-vdW-DF2": 0.74, "optB88-vdW": 0.69, "spread": "0.07 eV (9%)"}, "top_eV": {"r²SCAN+rVV10": -0.77, "rev-vdW-DF2": -0.3, "optB88-vdW": -0.57, "spread": "0.47 eV (61%)"}, "reaction_energy_eV": {"r²SCAN+rVV10": -1.75, "rev-vdW-DF2": -1.32, "optB88-vdW": -1.57, "spread": "0.43 eV (25%)"}, "vibrations": "calculated", "log10_prefactor_per_second_at_250_C": 13.1, "notes_on_the_results": {"doubts": ["By r²SCAN+rVV10 at 250 °C its product mostly falls back, so its rate rests on the assumed further step, and would be higher if that is quicker, as when its parts move apart on the metal or one of them desorbs.", "Its reaction energy is that of a lower form of the product, to which no way was calculated."]}}, "other_reactions": [{"equation": "Ru(tmm)(CO)₃ → RuC₇H₆O₃*, with new covalent bonds", "r²SCAN+rVV10": {"reaction_energy_eV": -1.32}, "notes_on_the_results": {"doubts": ["At 250 °C its product mostly falls back."]}}, {"equation": "Ru(tmm)(CO)₃ → C₇H₅O₃Ru* + H*, by C–H scission, with the H going to the face's N", "r²SCAN+rVV10": {"top_eV": 0.39, "reaction_energy_eV": 0.11}, "notes_on_the_results": {"doubts": ["At 250 °C its product mostly falls back."]}}]}, "Si₃N₄": {"cell": "1.16 nm², 105 atoms before the gas, 1×1 k-points and 540 eV", "whole_molecule": {"held_by": "no bond or hydrogen bond, going by distances", "shortest_distances_Å": {"its H to the face's N": 2.42}, "bader_charge_of_the_bound_molecule_e": -0.03, "binding_energy_eV": {"r²SCAN+rVV10": -0.68, "rev-vdW-DF2": -0.58, "optB88-vdW": -0.78, "HSE06-D3(BJ)": -0.76, "ωB97M-V": -0.72, "spread": "0.20 eV (29%)"}, "vibrations": "calculated", "desorption": {"log10_prefactor_per_second_at_250_C": 17.0, "log10_rate_constant_per_second": {"r²SCAN+rVV10": [10.3, 11.6, 12.4], "rev-vdW-DF2": [11.5, 12.6, "at once"], "optB88-vdW": [9.1, 10.6, 11.7], "HSE06-D3(BJ)": [9.3, 10.8, 11.8], "ωB97M-V": [9.8, 11.2, 12.1], "spread": [2.4, 2.0, null]}}}, "fastest_reaction_by_r²SCAN+rVV10_at_250_C": {"equation": "Ru(tmm)(CO)₃ → Ru(tmm)(CO)₂* + CO", "sort": "loss of its CO to the gas", "lengths_at_its_top_Å": {"Ru–C, parting": 2.59, "Ru–N, forming": 2.79}, "barrier_eV": {"r²SCAN+rVV10": 1.6, "rev-vdW-DF2": 1.56, "optB88-vdW": 1.49, "HSE06-D3(BJ)": 1.6, "ωB97M-V": 1.57, "spread": "0.11 eV (7%)"}, "top_eV": {"r²SCAN+rVV10": 0.92, "rev-vdW-DF2": 0.98, "optB88-vdW": 0.71, "HSE06-D3(BJ)": 0.84, "ωB97M-V": 0.85, "spread": "0.27 eV (29%)"}, "reaction_energy_with_the_by_product_in_the_gas_eV": {"r²SCAN+rVV10": 0.4, "rev-vdW-DF2": 0.5, "optB88-vdW": 0.27, "HSE06-D3(BJ)": 0.17, "ωB97M-V": 0.06, "spread": "0.44 eV (110%)"}, "desorption_barrier_of_the_by_product_eV": {"r²SCAN+rVV10": 0.23, "rev-vdW-DF2": 0.2, "optB88-vdW": 0.27, "HSE06-D3(BJ)": 0.23, "ωB97M-V": 0.22, "spread": "0.07 eV (30%)"}, "vibrations": "calculated", "log10_prefactor_per_second_at_250_C": 13.0}, "other_reactions": [{"equation": "N–H* + Ru(tmm)(CO)₃ → N–Ru(CO)₃(tmm·H)*", "doubts": ["Some of these results are doubtful; see the notes after them."], "r²SCAN+rVV10": {"reaction_energy_eV": -0.41}, "notes_on_the_results": {"doubts": ["At 250 °C its product mostly falls back.", "Its saddle is very loose, or another motion's.", "Its reaction energy is that of a lower form of the product, to which no way was calculated."]}}, {"equation": "Ru(tmm)(CO)₃ → RuC₇H₆O₃(NH₂)*, with what it took from the face in brackets", "r²SCAN+rVV10": {"top_eV": 0.96, "reaction_energy_eV": -0.61}}]}}, "inhibitor_on_the_clean_surfaces": {"TiN(100)": {"cell": "1.16 nm², 104 atoms before the gas, 3×3 k-points and 510 eV", "whole_molecule": {"held_by": "1 bond between its S and the face's Ti", "shortest_distances_Å": {"its S to the face's Ti": 2.68}, "bader_charge_of_the_bound_molecule_e": -0.02, "binding_energy_eV": {"r²SCAN+rVV10": -0.85, "rev-vdW-DF2": -0.76, "optB88-vdW": -0.85, "spread": "0.09 eV (11%)"}, "vibrations": "calculated", "desorption": {"log10_prefactor_per_second_at_250_C": 16.4, "log10_rate_constant_per_second": {"r²SCAN+rVV10": [7.5, 9.3, 10.4], "rev-vdW-DF2": [8.7, 10.2, 11.2], "optB88-vdW": [7.6, 9.3, 10.4], "spread": [1.2, 0.9, 0.8]}}}, "fastest_reaction_by_r²SCAN+rVV10_at_250_C": {"equation": "EtSH → SEt* + H*, by S–H scission, with the H going to the face's N", "doubts": ["Some of these results are doubtful; see the notes after them."], "sort": "scission of its S–H bond at the face's N", "lengths_at_its_top_Å": {"S–H, parting": 1.55, "H–N, forming": 1.44}, "bader_charge_of_the_gas's_atoms_at_its_end_e": -0.25, "barrier_eV": {"r²SCAN+rVV10": 0.28, "rev-vdW-DF2": 0.31, "optB88-vdW": 0.35, "spread": "0.07 eV (25%)"}, "top_eV": {"r²SCAN+rVV10": -0.57, "rev-vdW-DF2": -0.44, "optB88-vdW": -0.49, "spread": "0.13 eV (23%)"}, "vibrations": "calculated and estimated", "log10_prefactor_per_second_at_250_C": 13.0, "notes_on_the_results": {"doubts": ["By r²SCAN+rVV10 at 250 °C its H could return within a second, so its rate holds only if that H is carried off."]}}, "other_reactions": [{"equation": "EtSH → SEt* + H*, by S–H scission, on the face's metal atoms"}, {"equation": "EtSH → SH* + C₂H₅*", "r²SCAN+rVV10": {"top_eV": 0.08}, "notes_on_the_results": {"doubts": ["A path with a saddle 0.23 eV lower was passed over, for its poorer product or its other stages."]}}]}, "Si₃N₄": {"cell": "1.16 nm², 105 atoms before the gas, 1×1 k-points and 510 eV", "whole_molecule": {"held_by": "1 hydrogen bond between its H and the face's N and 1 hydrogen bond between its S and the face's H", "shortest_distances_Å": {"its H to the face's N": 2.01, "its S to the face's H": 2.49}, "bader_charge_of_the_bound_molecule_e": -0.04, "binding_energy_eV": {"r²SCAN+rVV10": -0.67, "rev-vdW-DF2": -0.62, "optB88-vdW": -0.74, "HSE06-D3(BJ)": -0.76, "ωB97M-V": -0.64, "spread": "0.14 eV (21%)"}, "vibrations": "calculated", "desorption": {"log10_prefactor_per_second_at_250_C": 16.5, "log10_rate_constant_per_second": {"r²SCAN+rVV10": [9.7, 11.1, 11.9], "rev-vdW-DF2": [10.3, 11.5, 12.3], "optB88-vdW": [8.9, 10.3, 11.3], "HSE06-D3(BJ)": [8.6, 10.1, 11.2], "ωB97M-V": [10.0, 11.3, 12.1], "spread": [1.7, 1.4, 1.1]}}}, "fastest_reaction_by_r²SCAN+rVV10_at_250_C": {"equation": "NH₂* + EtSH → SEt* + NH₃", "sort": "condensation of its S–H with the face's N–H group", "lengths_at_its_top_Å": {"S–H, parting": 2.35, "H–N, forming": 1.03, "Si–S, forming": 2.82}, "barrier_eV": {"r²SCAN+rVV10": 1.1, "rev-vdW-DF2": 1.01, "optB88-vdW": 1.07, "HSE06-D3(BJ)": 1.07, "ωB97M-V": 1.12, "spread": "0.11 eV (10%)"}, "top_eV": {"r²SCAN+rVV10": 0.43, "rev-vdW-DF2": 0.39, "optB88-vdW": 0.33, "HSE06-D3(BJ)": 0.31, "ωB97M-V": 0.48, "spread": "0.17 eV (40%)"}, "desorption_barrier_of_the_by_product_eV": {"r²SCAN+rVV10": 0.52, "rev-vdW-DF2": 0.49, "optB88-vdW": 0.54, "HSE06-D3(BJ)": 0.54, "ωB97M-V": 0.52, "spread": "0.05 eV (10%)"}, "vibrations": "calculated", "log10_prefactor_per_second_at_250_C": 11.8}, "other_reactions": [{"equation": "EtSH → SEt* + H*, by S–H scission, opening one of the face's Si–N bonds", "notes_on_the_results": {"doubts": ["At 250 °C its product mostly falls back."]}}]}}, "inhibitor_layers": {"TiN(100)": {"doubts": ["Some of these results are doubtful; see the notes after them."], "bonds_to_the_face": {"S–Ti": {"for_each_molecule": 1.3, "mean_Å": 2.5}}, "share_of_the_face_hidden_from_above": 0.93, "widest_opening_from_above_Å": 1.2, "widest_opening_with_one_missing_Å": 2.4, "energy_of_adding_the_first_eV": {"r²SCAN+rVV10": -1.4, "rev-vdW-DF2": -1.21, "optB88-vdW": -1.32, "spread": "0.19 eV (14%)"}, "loss_by_heat": {"equation": "2 C₂H₅S* → C₄H₁₀S* + S*", "doubts": ["Some of these results are doubtful; see the notes after them."], "top_eV": {"r²SCAN+rVV10": 1.51, "rev-vdW-DF2": 1.45, "optB88-vdW": 1.37, "spread": "0.14 eV (9%)"}, "reaction_energy_eV": {"r²SCAN+rVV10": 0.15, "rev-vdW-DF2": 0.21, "optB88-vdW": 0.15, "spread": "0.06 eV (40%)"}, "vibrations": "calculated and estimated", "log10_rate_of_crossing_its_top_per_molecule_per_second": {"r²SCAN+rVV10": [-4.5, -1.1, 1.2], "rev-vdW-DF2": [-3.7, -0.5, 1.7], "optB88-vdW": [-2.7, 0.3, 2.4], "spread": [1.8, 1.4, 1.2]}, "notes_on_the_results": {"doubts": ["Bonds other than its own changed too, and the energies include that.", "In 2 C₂H₅S* → C₄H₁₀S* + S* nothing was followed to the gas. Its products lie where the path ended, which may be far above their lowest places. So the molecule may decompose nearly as fast as it crosses that top.", "The layer is crowded, in that its weakest molecule gains 0.3 eV less than a lone one in r²SCAN+rVV10. Any one molecule's loss can relieve that, so a fast loss may only thin the layer."]}}, "loss_by_H₂": {"equation": "C₂H₅S* + H₂ → EtSH + H*", "doubts": ["An estimate of a top's vibrations is raised by 0.07 eV at 500 K, which is the median excess of the calculated ones in like losses.", "Some of these results are doubtful; see the notes after them."], "top_eV": {"r²SCAN+rVV10": 0.75, "rev-vdW-DF2": 0.86, "optB88-vdW": 0.84, "spread": "0.11 eV (15%)"}, "reaction_energy_with_the_by_product_in_the_gas_eV": {"r²SCAN+rVV10": 1.62, "rev-vdW-DF2": 1.61, "optB88-vdW": 1.71, "spread": "0.10 eV (6%)"}, "vibrations": "calculated and estimated", "log10_rate_per_molecule_per_second": {"r²SCAN+rVV10": [-10.7, -7.1, -4.6], "rev-vdW-DF2": [-10.5, -7.0, -4.6], "optB88-vdW": [-11.7, -7.9]}, "notes_on_the_results": {"doubts": ["A constrained structure stands in for its transition state, so its rate is rough.", "The layer is crowded, in that its weakest molecule gains 0.3 eV less than a lone one in r²SCAN+rVV10. Any one molecule's loss can relieve that, so a fast loss may only thin the layer."]}}, "notes_on_the_results": {"doubts": ["The program warned of the cell with 10 molecules (density in vacuum)."]}}, "Si₃N₄": {"form": "a layer of C₂H₅S from EtSH, held by S–Si bonds, in place of some of the face's NH₂ (EtSH + NH₂* → C₂H₅S* + NH₃)", "molecules_in_the_cell": 4, "molecules_per_nm2": 3.4, "height_Å": 2.5, "bonds_to_the_face": {"S–Si": {"for_each_molecule": 1.0, "mean_Å": 2.16}}, "share_of_the_face_hidden_from_above": 0.76, "widest_opening_from_above_Å": 2.5, "widest_opening_with_one_missing_Å": 4.9, "face's_protons_left_in_the_cell": {"N–H": 7}, "energy_of_adding_the_first_eV": {"r²SCAN+rVV10": -0.31, "rev-vdW-DF2": -0.34, "optB88-vdW": -0.4, "HSE06-D3(BJ)": -0.48, "ωB97M-V": -0.33, "spread": "0.17 eV (55%)"}, "notes_on_the_results": {"doubts": ["By r²SCAN+rVV10 this form wouldn't be taken up in 100 s at 100 Pa and then stay for a second, between 100 and 300 °C, so the layer may not form."]}}}, "precursor_on_a_full_layer": {"Si₃N₄": "It wasn't calculated, since this layer isn't shown to stay at any of these temperatures, by any of the methods."}, "precursor_on_a_layer_with_one_molecule_missing": {"TiN(100)": {"note": "These take the layer as given, though r²SCAN+rVV10 doesn't show it to stay at 350 °C.", "cell": "1.78 nm², with 224 atoms in the slab and its layer, 2×2 k-points and a cutoff of 540 eV", "not_searched": ["The clean face's reaction Ru(tmm)(CO)₃ → C₇H₅O₃Ru* + H*, by C–H scission, with the H going to the face's N wasn't searched here.", "The clean face's reaction Ru(tmm)(CO)₃ → RuC₇H₆O₃*, with new covalent bonds wasn't searched here."], "whole_molecule": {"held_by": "bonding of its O to the face's Ti", "shortest_distances_Å": {"its O to the face's Ti": 2.22}, "height_of_its_Ru_above_the_undisturbed_layer's_highest_heavy_atom_Å": 0.6, "bader_charge_of_the_bound_molecule_e": -0.06, "binding_energy_eV": {"r²SCAN+rVV10": -1.06, "rev-vdW-DF2": -0.84, "optB88-vdW": -1.16, "spread": "0.32 eV (30%)"}, "vibrations": "estimated", "desorption": {"log10_prefactor_per_second_at_250_C": 17.4, "log10_rate_constant_per_second": {"r²SCAN+rVV10": [5.6, 7.9, 9.4], "rev-vdW-DF2": [8.2, 10.0, 11.1], "optB88-vdW": [4.5, 7.0, 8.6], "spread": [3.7, 3.0, 2.5]}}}, "fastest_reaction_by_r²SCAN+rVV10_at_250_C": {"equation": "[C₂H₅S]* + Ru(tmm)(CO)₃ → [C₂H₅S]Ru(tmm)(CO)₂* + CO, where the inhibitor's group is in square brackets", "doubts": ["Some of these results are doubtful; see the notes after them."], "sort": "an attack at a lone pair of the inhibitor's S", "lengths_at_its_top_Å": {"Ru–C, parting": 2.72, "Ru–S, forming": 3.12}, "barrier_eV": {"r²SCAN+rVV10": 1.77, "rev-vdW-DF2": 1.58, "optB88-vdW": 1.66, "spread": "0.19 eV (11%)"}, "top_eV": {"r²SCAN+rVV10": 0.71, "rev-vdW-DF2": 0.74, "optB88-vdW": 0.5, "spread": "0.24 eV (34%)"}, "reaction_energy_with_the_by_product_in_the_gas_eV": {"r²SCAN+rVV10": 0.23, "rev-vdW-DF2": 0.27, "optB88-vdW": 0.1, "spread": "0.17 eV (74%)"}, "desorption_barrier_of_the_by_product_eV": {"r²SCAN+rVV10": 0.15, "rev-vdW-DF2": 0.14, "optB88-vdW": 0.21, "spread": "0.07 eV (47%)"}, "vibrations": "estimated", "log10_prefactor_per_second_at_250_C": 12.1, "notes_on_the_results": {"doubts": ["Its saddle wasn't followed down to the reactants and the products."]}}, "log10_rate_of_the_fastest_reaction_per_site_per_second": {"r²SCAN+rVV10": [-10.2, -8.5, -7.3], "rev-vdW-DF2": [-10.5, -8.8, -7.5], "optB88-vdW": [-7.9, -6.5, -5.6], "spread": [2.6, 2.3, 1.9]}}, "Si₃N₄": "It wasn't calculated, since this layer isn't shown to stay at any of these temperatures, by any of the methods."}, "comparison": {"about": "These are calculated steps on ideal slabs, and no forecast of whether or where a film grows, even where the methods agree. A rule that we built on such steps called 22 of 50 published cases of selective deposition rightly (44%), where always saying “no selectivity” gets 25. What follows comes from the same states as the rates above. The precursor's uptake is how often an empty site gains it for at least a second. Where the bound molecule stays that long, every collision is assumed to count, less any that a calculated saddle before that state turns back. Otherwise it's the collisions times the chance of its likeliest reaction that leaves its central atom there. It has a range where a product can fall back or carry that atom off, or where the whole molecule, if it ignored its neighbours, would fill most sites but leaves within a second, as the further step that uses that state up takes a second or no time. Where r²SCAN+rVV10 has a by-product leave within that second, its calculated exit is the further step, and gives no range. By our own criterion the inhibitor stays where a lone molecule takes the layer's form within 100 s at 100 Pa, and then can't return to the gas within a second. A form that loses an H to a metal, or an acidic one to a bare metallic nitride's N or a metal's adsorbed O (whose hop to the metal is assumed), stays instead unless it's over 0.2 eV uphill in free energy, with that H adsorbed or gone as H₂ at 0.1 Pa, and always where we lack the H's energy. The layer is then taken to be complete, unless heat removes one of its molecules, or takes one over the top of a scission on a metal (other than a β hydrogen's), within a second, which may only thin it, and the precursor then has no rate. Nor has it where a form that wouldn't last crosses such a top, or loses one of two fragments other than H, sooner than it returns to the gas. Otherwise, where no form stays the surface is taken to be clean, though a few molecules may still break there, and where only another form does, whose layer wasn't calculated, the precursor has no rate. A layer is full by our own cut-off on what a further molecule gains, and a missing molecule's site is as it was before the inhibitor came. Further bonds, cross-links and reactions of a molecule's leftover ligands are left out, and only a few sorts of loss were searched. A form that has given off a by-product is assumed not to return, though on a hydroxylated oxide it might, by taking a neighbouring OH's proton.", "the_inhibitor's_fate": {"TiN(100)": {"r²SCAN+rVV10": ["stays", "stays", "thins or decomposes"], "rev-vdW-DF2": ["stays", "stays", "thins or decomposes"], "optB88-vdW": ["stays", "thins or decomposes", "thins or decomposes"]}, "Si₃N₄": {"r²SCAN+rVV10": ["reacts too slowly to stay", "reacts too slowly to stay", "reacts too slowly to stay"], "rev-vdW-DF2": ["reacts too slowly to stay", "reacts too slowly to stay", "reacts too slowly to stay"], "optB88-vdW": ["reacts too slowly to stay", "reacts too slowly to stay", "reacts too slowly to stay"], "HSE06-D3(BJ)": ["reacts too slowly to stay", "reacts too slowly to stay", "reacts too slowly to stay"], "ωB97M-V": ["reacts too slowly to stay", "reacts too slowly to stay", "reacts too slowly to stay"]}}, "log10_of_the_precursor's_uptake_on_TiN(100)_over_that_on_Si₃N₄": {"without the inhibitor": {"r²SCAN+rVV10": ["9.8 to 14.6", "7.6 to 13.8", "4.3 to 12.1"], "rev-vdW-DF2": ["6.8 to 14.6", "3.6 to 12.0", "0.9 to 9.7"], "optB88-vdW": ["6.6 to 12.8", "3.6 to 11.2", "0.9 to 9.0"], "spread": [3.2, 4.0, 3.4]}}, "at_250_C": {"the inhibitor": "By r²SCAN+rVV10, on TiN(100) the inhibitor stays, and on Si₃N₄ it reacts too slowly to stay. On TiN(100) the layer's form lasts only if the H that it loses is carried off. On TiN(100) heat breaks up a better-held molecule of the layer in very roughly 10^1 s (2 C₂H₅S* → C₄H₁₀S* + S*, +0.2 eV), though its fragments may rejoin. What that leaves can differ from the calculated gap. On TiN(100) one more molecule would still lower the free energy, by about 0.7 eV, so a real layer may be denser, and may block better. By optB88-vdW, on TiN(100) it thins or decomposes.", "without the inhibitor": "By r²SCAN+rVV10, on TiN(100) the precursor is taken up by reacting (Ru(tmm)(CO)₃ → Ru(tmm)(CO)₂* + CO*), at about 10^3 s⁻¹, or at about 10^4 s⁻¹ if the product of another path (Ru(tmm)(CO)₃ → RuC₇H₆O₃*, with new covalent bonds), which can fall back, is used up at once. On Si₃N₄ the precursor is taken up by reacting (Ru(tmm)(CO)₃ → Ru(tmm)(CO)₂* + CO), at about 10^-10 s⁻¹, or at about 10^-5 s⁻¹ if the product of another path (N–H* + Ru(tmm)(CO)₃ → N–Ru(CO)₃(tmm·H)*), which can fall back, is used up at once. Its calculated uptake is at least tenfold faster on TiN(100) by all 3 methods."}}}